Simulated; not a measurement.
{"formula": "MgPdAu2", "space_group": "P4/mmm", "property": "Bader charges", "method": {"name": "r²SCAN, with Bader's analysis of the density", "program": "our DFT code", "known_error": "In our tests on over 100 crystals, our DFT code's and VASP's mean charges of an element differed by 0.01 e in the median, and by about 0.3 e at most, in perchlorates, where our DFT code's match a calculation with all the electrons."}, "notes": ["A Bader charge is not an oxidation state: in a salt it's usually smaller, and in an alloy it also counts how the atoms share the space.", "Our own script averages the atoms' charges, and gives any maximum of the density on a bond between two like atoms of a non-metal or metalloid to those atoms.", "Electrons between the atoms, as in an electride, count as an atom's unless the density has a maximum there.", "The values leave out spin–orbit coupling."], "values": {"mean_charges_e": {"Mg": 1.63, "Pd": -0.39, "Au": -0.62}, "mean_basin_volumes_Å3": {"Mg": 5.5, "Pd": 18.2, "Au": 20.9}}, "structure": {"cell": {"a": 4.019, "c": 4.051}, "sites": [["Mg", "1a", 0, 0, 0], ["Pd", "1c", 0.5, 0.5, 0], ["Au", "2e", 0, 0.5, 0.5]], "relaxed_in": "r²SCAN", "starting_structure": "a calculated one from the Alexandria database"}, "ground_state": {"method": "r²SCAN", "program": "our DFT code", "energy_above_hull_meV_per_atom": 0, "magnetic_order": "none"}, "run_times": {"this_property": ["Our DFT code, r²SCAN single point with Bader charges (4 atoms, 3,168 k-points): 16 s on 4 vCPUs (AMD EPYC)."]}}